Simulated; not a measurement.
{"formula": "Ta2BSb", "space_group": "P6_3/mmc", "property": "electric field gradients and quadrupole couplings", "method": {"name": "r²SCAN", "program": "dft", "known_error": "In our tests on 74 crystals, 83 quadrupole couplings of various elements lay typically 10% from the measured ones, and within 25% four times in five, though small ones can be far off."}, "notes": ["The gradients are for atoms at rest. Vzz is the tensor's principal value of largest size. A coupling is the size of eQVzz/h, for the isotope's tabulated quadrupole moment Q (Stone, IAEA, INDC(NDS)-0833, 2021).", "Spin–orbit coupling is left out, which can move the gradients at and beside Ta and Sb. In our tests it moved some heavy elements' by next to nothing, and Bi's in Bi₂Se₃ by over half."], "caution": "Some of these results are doubtful; see the notes after them.", "values": {"sites": {"Ta": {"Vzz_1e21_V_per_m2": 2.32, "asymmetry": 0.0, "isotope": "181Ta", "quadrupole_coupling_size_MHz": 178, "highest_NQR_line_MHz": 38.1}, "B": {"Vzz_1e21_V_per_m2": 0.03}, "Sb": {"Vzz_1e21_V_per_m2": -10.9, "asymmetry": 0.0, "Vzz_axis": "along c", "isotope": "121Sb", "quadrupole_coupling_size_MHz": 143, "highest_NQR_line_MHz": 43.0}}}, "structure": {"cell": {"a": 3.439, "c": 12.758}, "sites": [["Ta", "4f", "1/3", "2/3", 0.5888], ["B", "2a", 0, 0, 0], ["Sb", "2c", "1/3", "2/3", 0.25]], "relaxed_in": "r²SCAN", "starting_structure": "a calculated one from the Open Quantum Materials Database"}, "ground_state": {"method": "r²SCAN", "program": "dft", "energy_above_hull_meV_per_atom": 93, "magnetic_order": "none"}, "notes_on_the_results": {"notes": ["By Löwdin's projections, Sb's p orbital along the axis of Vzz holds 1.25 electrons, and the two across it 1.14 each on average. These counts move charge from anions to cations, so they compare only between sites with like neighbours, and to about 0.03 electron. In our tests an imbalance of under 0.2 electron followed the gradient poorly.", "At Ta and B, a coarser mesh of k-points may change the gradient by up to a quarter, or by 0.04 × 10²¹ V/m² where it is small.", "At B the asymmetry comes out as 0.00, and 11B's coupling and highest NQR line as 0.027 and 0.014 MHz. Only Vzz is given as a value, and it shows only that the gradient is near zero, since in a metal so small a one may be mostly the k-mesh's noise."]}, "run_times": {"this_property": ["r²SCAN single point with electric field gradients (8 atoms, 4,032 k-points): 7 s on 16 vCPUs (AMD EPYC).", "r²SCAN single point with electric field gradients (8 atoms, 1,805 k-points): 25 s on 4 vCPUs (Intel Xeon).", "r²SCAN single point (8 atoms, 784 k-points): 19 s on 4 vCPUs (Intel Xeon).", "Together these used 4.8 vCPU-minutes."]}}